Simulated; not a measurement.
{"title": "On β-ZrF₄(100), one Zr atom takes 1 PMe₃", "sort": "ligand addition", "process": "A model of a step in thermal atomic layer etching. Materials and reagents are varied systematically, so this pair needn't be a known or workable etch.", "surface": "β-ZrF₄(100). The reacting atom is one of the top Zr atoms, chosen for its low coordination. It starts with 6 F as neighbours, of which 1 F is terminal.", "notation": "Each energy is that of its equation's right side less the left, so it's negative where energy is released. What isn't in square brackets is a gas. PMe₃ is trimethylphosphine.", "series": [{"series": "On fluorides and fluorinated surfaces, a metal atom takes 1 PMe₃", "what_changes": "the surface", "here": "β-ZrF₄(100)"}, {"series": "On surfaces of ZrF₄, a metal atom takes 1 PMe₃", "what_changes": "the face or the site", "here": "β-ZrF₄(100)"}, {"series": "On β-ZrF₄(100), one Zr atom takes 1 of a neutral base", "what_changes": "the ligand", "here": "PMe₃"}, {"series": "On β-ZrF₄(100), one Zr atom takes one PMe₃ after another", "what_changes": "their number", "here": 1}], "method": {"slab": "The slab was cut from the crystal, at r²SCAN+rVV10's lattice, as a stoichiometric and nonpolar one whose ending the learned potential PET-MAD chose. Both its sides were relaxed in r²SCAN+rVV10 before its lowest atoms were held. For this record DFT relaxed all but the 54 held atoms of the slab's 160 (Zr₃₂F₁₂₈), in a periodic cell of 12.59 by 12.59 Å at 75° (1.54 nm²) that is 32.5 Å high.", "dft": "Plane-wave PAW DFT in our DFT code, with a cutoff of 570 eV (around which the plane waves fade out), the Γ point alone, Gaussian smearing of 0.02 eV and a dipole correction. Each gas is one molecule in a box, at the same cutoff. Structures were converged on r²SCAN+rVV10's own forces, to 0.03 eV/Å unless a doubt says otherwise, by our optimiser, in which a learned potential only chooses the next point. Each energy is then a single point with a search for lower electronic states, magnetic ones included. The values in HSE06-D3(BJ), rev-vdW-DF2, RPBE and ωB97M-V are such single points on r²SCAN+rVV10's structures, and not those methods' own minima or saddles. RPBE has no dispersion term, so can put a state that dispersion binds, as it does a large adsorbed molecule, far too high.", "search": "Each changed surface was searched with the potential PET-MAD-S 1.6, learned from r²SCAN without spin, with D3(BJ) added, in 144 to 480 relaxations from random starts, short hot dynamics, ligands placed anew and hops of anions. Only forms in which every ligand is whole and bonded to the reacting atom, and no other metal atom has moved by over 1.6 Å, were counted. Those counts include a deeper search, from new starts and with more moves of anions, for the surface without its Zr atom and 4 F. The vacancy was also searched without the limit on moves, which gained 0.1 eV at most. Molecules' shapes and spins were searched with the learned potential OrbMol-v2. DFT relaxed the lowest one or few of each, and its own lowest is given. A lower form may exist.", "crystal": "The bulk crystal is ZrF₄ in the space group C2/c, relaxed in r²SCAN+rVV10, with a 3×3×4 mesh of k-points."}, "known_errors": ["This sort of step hasn't been checked against measurements on surfaces.", "A search with twice the effort and another seed led DFT to a form of one of the changed surfaces over 0.1 eV lower in 11 of 46 repeated cases (by up to 1.33 eV). Those repeats were made without any deeper search. On halides, slabs with 1.5 to 2.1 times the atoms changed 12 cases' energies by 0.076 eV on average (2.1% of their mean size), and by at most 0.22. VASP, on the same structures and where it found the same total moments, changed 26 cases' energies by 0.035 eV on average (1.3% of their mean size), and by at most 0.18. A finer k-mesh changed 24 cases' energies by 0.007 eV on average (0.2% of their mean size), and by at most 0.08.", "With two or more ligands on the atom, one search alone can miss a far lower form. ", "Molecules and crystals passed our check of the changes between like cases, against measured or tabulated enthalpies, which include the vibrations that these energies lack. r²SCAN+rVV10's mean errors, with their shares of the enthalpies' mean size, were 0.17 eV (5%) for 19 sublimations of halides, 0.10 eV (9%) for 13 gaseous dimers and adducts, 0.31 eV (33%) for 9 gas reactions that each exchange two to four F for Cl (half of it from InF₃ alone) and 0.33 eV (35%) for 4 reactions that form gaseous acetylacetonates. In the first two groups its values mostly lie above the enthalpies. On r²SCAN+rVV10's structures the four shares were 4, 8, 50 and 52% in HSE06-D3(BJ); 11, 10, 39 and 46% in rev-vdW-DF2; 43, 42, 41 and 53% in RPBE; 4, 5, 35 and 24% in ωB97M-V.", "Energies are electronic ones, extrapolated to no smearing, with no zero-point, thermal or entropy terms and no spin–orbit coupling. They hold for this slab and coverage, and the slab's size wasn't varied for this case.", "These are differences between minima. No barrier was calculated, nor any decomposition of the ligands, and each gas is the one written molecule, though some would condense or form larger ones."], "values": [{"quantity": "energy to take up the last ligand", "definition": "[the starting surface] + PMe₃ → [the surface with 1 PMe₃ on its Zr atom]", "eV": {"r²SCAN+rVV10": -1.68, "HSE06-D3(BJ)": -1.72, "rev-vdW-DF2": -1.44, "RPBE": -0.58, "ωB97M-V": -1.6}, "agreement": "The 4 methods with dispersion agree on the sign, and span 0.28 eV, or 17% of r²SCAN+rVV10's value. RPBE, without dispersion, has the same sign as r²SCAN+rVV10."}, {"quantity": "energy for the atom to leave with its ligands", "definition": "[the surface with 1 PMe₃ on its Zr atom] → [the surface without its Zr atom and 4 F] + ZrF₄(PMe₃)", "eV": {"r²SCAN+rVV10": 4.21, "HSE06-D3(BJ)": 3.9, "rev-vdW-DF2": 3.22, "RPBE": 0.72, "ωB97M-V": 4.23}, "agreement": "The 4 methods with dispersion agree on the sign, and span 1.01 eV, or 24% of r²SCAN+rVV10's value. RPBE, without dispersion, has the same sign as r²SCAN+rVV10."}, {"quantity": "energy for the atom to leave as its plain halide", "definition": "[the starting surface] → [the surface without its Zr atom and 4 F] + ZrF₄", "eV": {"r²SCAN+rVV10": 3.45, "HSE06-D3(BJ)": 3.1, "rev-vdW-DF2": 2.56, "RPBE": 0.65, "ωB97M-V": 3.49}, "agreement": "The 4 methods with dispersion agree on the sign, and span 0.93 eV, or 27% of r²SCAN+rVV10's value. RPBE, without dispersion, has the same sign as r²SCAN+rVV10."}, {"quantity": "energy of the whole removal from this site", "definition": "[the starting surface] + PMe₃ → [the surface without its Zr atom and 4 F] + ZrF₄(PMe₃)", "eV": {"r²SCAN+rVV10": 2.53, "HSE06-D3(BJ)": 2.19, "rev-vdW-DF2": 1.77, "RPBE": 0.13, "ωB97M-V": 2.63}, "agreement": "The 4 methods with dispersion agree on the sign, and span 0.86 eV, or 34% of r²SCAN+rVV10's value. RPBE, without dispersion, has the same sign as r²SCAN+rVV10."}, {"quantity": "energy of the whole removal from the bulk crystal", "definition": "[one Zr atom's share of the bulk crystal] + PMe₃ → ZrF₄(PMe₃)", "eV": {"r²SCAN+rVV10": 1.67, "HSE06-D3(BJ)": 1.38, "rev-vdW-DF2": 1.1, "RPBE": -0.14, "ωB97M-V": 1.76}, "agreement": "The 4 methods with dispersion agree on the sign, and span 0.66 eV, or 40% of r²SCAN+rVV10's value. RPBE, without dispersion, has the opposite sign to r²SCAN+rVV10."}], "states": {"about": "All of these are r²SCAN+rVV10's, unless a key names another method. An atom's number is its place in the cell, and a bonded neighbour is any atom within about 1.3 times the sum of the covalent radii. A slab's gap and edges are those of the whole thin slab at its k-points, surface states and underside included, so they aren't the material's own. Where a molecule has no bound empty level, its LUMO is a state of its box. The dipole is the whole cell's, and is positive where its positive end is on top. Numbers differ from state to state. Positions are those of the reacting atom, its ligands and their bonded neighbours, or of the atoms around a vacancy, with the vacuum along +z.", "each": [{"state": "the starting surface", "formula": "Zr₃₂F₁₂₈", "bonded_neighbours_Å": {"Zr25": "F143 1.87, F133 2.02, F110 2.03, F119 2.04, F124 2.05, F116 2.12"}, "bonds_that_tie_it_to_the_surface_Å": {"Zr25": [2.02, 2.03, 2.04, 2.05, 2.12]}, "bader_charges_e": {"Zr25": 2.88}, "gap_eV": {"r²SCAN+rVV10": 5.56, "HSE06-D3(BJ)": 7.06}, "band_edges_from_the_vacuum_eV": {"r²SCAN+rVV10": {"highest_filled": -10.82, "lowest_empty": -5.26}, "HSE06-D3(BJ)": {"highest_filled": -11.98, "lowest_empty": -4.92}}, "dipole_e_Å": 0.01, "positions_Å": "Zr25 15.18 11.83 17.91; F110 17.09 11.22 18.23; F116 15.98 12.85 16.23; F119 13.26 11.81 17.20; F124 15.23 10.32 16.52; F133 14.82 13.74 18.44; F143 14.66 11.03 19.52"}, {"state": "the surface with 1 PMe₃ on its Zr atom", "formula": "Zr₃₂PC₃H₉F₁₂₈", "other_starts_relaxed_by_dft_lie_higher_by_eV": [0.0, 0.18, 0.29], "bonded_neighbours_Å": {"Zr25": "F143 1.90, F133 2.08, F119 2.08, F110 2.08, F124 2.12, F116 2.14, P161 2.75"}, "bonds_that_tie_it_to_the_surface_Å": {"Zr25": [2.08, 2.08, 2.08, 2.12, 2.14]}, "ligands'_bonds_to_metal_atoms_Å": ["PMe₃: P161–Zr25 2.75"], "rise_from_its_starting_place_Å": 0.06, "bader_charges_e": {"Zr25": 2.78, "P161": 1.7, "sum over the ligands": 0.27}, "gap_eV": {"r²SCAN+rVV10": 3.04, "HSE06-D3(BJ)": 4.0}, "band_edges_from_the_vacuum_eV": {"r²SCAN+rVV10": {"highest_filled": -7.19, "lowest_empty": -4.15}, "HSE06-D3(BJ)": {"highest_filled": -7.8, "lowest_empty": -3.8}}, "dipole_e_Å": 0.95, "positions_Å": "Zr25 15.16 11.83 17.97; F110 17.10 11.10 18.17; F116 16.03 12.89 16.33; F119 13.27 11.78 17.11; F124 15.31 10.36 16.45; F133 14.42 13.75 18.26; F143 14.44 10.51 19.13; P161 16.03 12.67 20.45; C162 14.57 13.15 21.41; C163 17.18 14.06 20.59; C164 16.79 11.31 21.36; H165 14.12 14.04 20.99; H166 14.85 13.35 22.45; H167 13.83 12.34 21.39; H168 17.38 14.27 21.65; H169 16.75 14.95 20.14; H170 18.12 13.82 20.10; H171 17.77 11.09 20.93; H172 16.92 11.58 22.41; H173 16.16 10.42 21.28"}, {"state": "PMe₃", "formula": "PC₃H₉", "bader_charges_e": {"P1": 1.6}}, {"state": "the surface without its Zr atom and 4 F", "formula": "Zr₃₁F₁₂₄", "other_starts_relaxed_by_dft_lie_higher_by_eV": [0.0, 0.06, 0.11, 0.2], "bonded_neighbours_Å": {"F121": "Zr27 1.91", "F129": "Zr24 1.89", "F109": "Zr21 1.89", "Zr24": "F139 1.89, F129 1.89, F114 2.02, F115 2.12, F140 2.15, F120 2.17", "Zr21": "F109 1.89, F137 1.89, F138 2.05, F110 2.08, F112 2.13, F124 2.15", "Zr23": "F144 1.86, F111 2.04, F113 2.07, F116 2.07, F132 2.08, F123 2.09", "Zr26": "F89 2.03, F69 2.04, F120 2.05, F91 2.05, F67 2.09, F131 2.10, F128 2.11", "F116": "Zr23 2.07, Zr7 2.21"}, "gap_eV": {"r²SCAN+rVV10": 5.34, "HSE06-D3(BJ)": 6.87}, "dipole_e_Å": -0.05, "positions_Å": "Zr21 18.72 9.60 18.00; Zr23 11.12 11.19 16.97; Zr24 13.94 15.61 17.89; Zr26 16.74 14.57 15.05; F109 17.22 10.01 19.06; F116 12.07 10.85 15.17; F121 15.20 10.43 16.27; F129 13.27 13.93 18.42"}, {"state": "ZrF₄(PMe₃)", "formula": "ZrPC₃H₉F₄", "bonded_neighbours_Å": {"Zr1": "F3 1.92, F4 1.92, F5 1.92, F2 1.92, P6 2.87"}, "bader_charges_e": {"Zr1": 2.72, "F2": -0.72, "F3": -0.71, "F4": -0.72, "F5": -0.72, "P6": 1.66}, "homo_lumo_gap_eV": {"r²SCAN+rVV10": 5.3, "HSE06-D3(BJ)": 6.27}, "positions_Å": "Zr1 8.36 7.98 9.73; F2 7.49 7.52 8.07; F3 8.19 6.32 10.67; F4 7.40 9.15 10.91; F5 10.27 8.16 9.69; P6 8.61 10.45 8.30; C7 9.55 10.33 6.74; C8 7.04 11.21 7.78; C9 9.46 11.79 9.20; H10 9.62 11.30 6.24; H11 9.07 9.61 6.08; H12 10.56 9.97 6.96; H13 7.20 12.14 7.23; H14 6.43 11.42 8.66; H15 6.50 10.52 7.14; H16 8.91 12.01 10.11; H17 10.46 11.46 9.47; H18 9.53 12.70 8.60"}, {"state": "ZrF₄", "formula": "ZrF₄", "bonded_neighbours_Å": {"Zr1": "F5 1.90, F3 1.90, F2 1.90, F4 1.90"}, "bader_charges_e": {"Zr1": 2.75, "F5": -0.69}}]}, "run_times": ["r²SCAN+rVV10 relaxation in our DFT code, with the learned potential PET-MAD choosing the steps, 15 runs (155 to 173 atoms): 52 to 242 s each on 16 vCPUs (AMD EPYC, Intel Xeon).", "r²SCAN+rVV10 single point in our DFT code, with a search for lower electronic states, 15 runs (155 to 173 atoms): 105 to 295 s each on 16 vCPUs (AMD EPYC, Intel Xeon).", "search for low forms with the learned potential PET-MAD and D3(BJ), 3 runs (155 to 173 atoms): 2,360 to 3,396 s each on 16 vCPUs (AMD EPYC, Intel Xeon).", "search for low forms with the learned potential PET-MAD and D3(BJ), 3 runs (155 to 160 atoms): 2,904 to 3,748 s each on 32 vCPUs (AMD EPYC).", "rev-vdW-DF2 single point in our DFT code, with a search for lower electronic states, 4 runs (155 to 173 atoms): 51 to 92 s each on 16 vCPUs (AMD EPYC).", "RPBE single point in our DFT code, with a search for lower electronic states, 4 runs (155 to 173 atoms): 42 to 94 s each on 16 vCPUs (AMD EPYC).", "HSE06-D3(BJ) single point in our DFT code, with a search for lower electronic states, 2 runs (155 to 160 atoms): 21 to 23 s each on one H200.", "ωB97M-V single point in our DFT code, with a search for lower electronic states (160 atoms): 59 s on one H200.", "HSE06-D3(BJ) single point in our DFT code, with a search for lower electronic states (173 atoms): 688 s on 16 vCPUs (AMD EPYC).", "a run of our DFT code that needed more memory (173 atoms): 1,819 s on 16 vCPUs (Intel Xeon).", "ωB97M-V single point in our DFT code, with a search for lower electronic states (173 atoms): 2,771 s on 32 vCPUs (AMD EPYC 9755).", "search for a molecule's low forms with the learned potential OrbMol-v2, 3 runs (5 to 18 atoms): 13 to 49 s each on 8 vCPUs (AMD EPYC, Intel Xeon).", "r²SCAN+rVV10 relaxation of a molecule in our DFT code, with the learned potential OrbMol-v2 choosing the steps, 3 runs (5 to 18 atoms): 17 to 57 s each on 16 vCPUs (AMD EPYC, Intel Xeon).", "r²SCAN+rVV10 single point of a molecule in our DFT code, with a search for lower electronic states, 2 runs (5 to 13 atoms): 38 to 44 s each on 8 vCPUs (AMD EPYC).", "rev-vdW-DF2 single point of a molecule in our DFT code, with a search for lower electronic states, 2 runs (5 to 13 atoms): 20 to 22 s each on 8 vCPUs (AMD EPYC).", "RPBE single point of a molecule in our DFT code, with a search for lower electronic states, 2 runs (5 to 13 atoms): 12 to 13 s each on 8 vCPUs (AMD EPYC).", "HSE06-D3(BJ) single point of a molecule in our DFT code, with a search for lower electronic states (13 atoms): 32 s on 8 vCPUs (AMD EPYC).", "ωB97M-V single point of a molecule in our DFT code, with a search for lower electronic states (13 atoms): 83 s on 8 vCPUs (AMD EPYC).", "HSE06-D3(BJ) single point in our DFT code, with a search for lower electronic states (155 atoms): 22 s on one H100.", "ωB97M-V single point in our DFT code, with a search for lower electronic states, 2 runs (155 atoms): 62 to 63 s each on one H100.", "r²SCAN+rVV10 single point of a molecule in our DFT code, with a search for lower electronic states (18 atoms): 57 s on 16 vCPUs (AMD EPYC).", "rev-vdW-DF2 single point of a molecule in our DFT code, with a search for lower electronic states (18 atoms): 51 s on 16 vCPUs (Intel Xeon).", "RPBE single point of a molecule in our DFT code, with a search for lower electronic states (18 atoms): 27 s on 16 vCPUs (Intel Xeon).", "HSE06-D3(BJ) single point of a molecule in our DFT code, with a search for lower electronic states (18 atoms): 90 s on 16 vCPUs (AMD EPYC 9755).", "ωB97M-V single point of a molecule in our DFT code, with a search for lower electronic states (18 atoms): 303 s on 16 vCPUs (Intel Xeon).", "HSE06-D3(BJ) single point of a molecule in our DFT code, with a search for lower electronic states (5 atoms): 12 s on one H200.", "ωB97M-V single point of a molecule in our DFT code, with a search for lower electronic states (5 atoms): 14 s on one H200.", "r²SCAN+rVV10 single point of the bulk crystal in our DFT code, with a search for lower electronic states (30 atoms): 18 s on 16 vCPUs (AMD EPYC).", "rev-vdW-DF2 single point of the bulk crystal in our DFT code, with a search for lower electronic states (30 atoms): 11 s on 16 vCPUs (AMD EPYC).", "RPBE single point of the bulk crystal in our DFT code, with a search for lower electronic states (30 atoms): 10 s on 16 vCPUs (AMD EPYC).", "HSE06-D3(BJ) single point of the bulk crystal in our DFT code, with a search for lower electronic states (30 atoms): 23 s on one H200.", "ωB97M-V single point of the bulk crystal in our DFT code, with a search for lower electronic states (30 atoms): 36 s on one H200."]}